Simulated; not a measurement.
{"material": "amorphous Ge₄₄Si₂₆Se₃₀", "nominal_atomic_percent": {"Ge": 44.0, "Se": 30.0, "Si": 26.0}, "how_its_cells_were_made": "A learned potential (a NEP) cooled 6 melts of about 100 atoms (starting temperature 1200 K) at 0.7 K/ps, under 0.3 GPa, and another, PET-MAD, annealed them. VASP, in r²SCAN+rVV10 without spin, then relaxed each glass's atoms and volume at 0 K. The melts were cooled under a load, which was chosen to bring six trial glasses near their measured densities. So fast a quench leaves more disorder than a real glass has, and the composition may really crystallise or unmix.", "cell": "Number 4 of 6. One cell's values scatter about the glass's.", "atoms_in_the_cell": {"Ge": 44, "Se": 30, "Si": 26}, "structure": {"method": "A learned potential's quench, last relaxed in r²SCAN+rVV10 by our DFT code.", "cubic_cell_side_angstrom": 13.33, "positions_angstrom": {"Ge": [[2.37, 5.46, 10.03], [10.05, 10.52, 11.73], [10.12, 7.03, 2.06], [11.92, 8.6, 1.77], [9.8, 12.11, 7.28], [9.53, 11.56, 0.6], [8.19, 4.66, 10.49], [6.62, 6.06, 9.0], [11.53, 3.51, 2.46], [10.77, 0.93, 6.62], [0.38, 5.28, 8.68], [12.02, 6.57, 10.03], [1.07, 6.74, 6.77], [9.49, 3.67, 3.82], [10.0, 0.58, 0.27], [6.35, 0.86, 7.51], [1.12, 2.68, 5.69], [12.51, 10.19, 11.37], [0.32, 7.83, 3.24], [7.52, 11.79, 2.04], [10.8, 6.57, 5.93], [5.43, 1.43, 13.25], [3.39, 10.96, 4.06], [5.49, 7.21, 10.96], [9.03, 11.85, 9.77], [4.47, 4.84, 8.84], [7.77, 2.32, 2.69], [9.51, 6.79, 10.35], [13.11, 8.37, 13.0], [5.59, 10.35, 13.3], [10.66, 5.06, 0.68], [8.45, 4.36, 13.03], [2.16, 7.7, 0.03], [1.1, 12.09, 11.77], [7.95, 1.99, 0.2], [13.26, 4.18, 4.09], [11.41, 10.97, 2.14], [6.74, 9.48, 2.02], [6.65, 9.38, 11.37], [7.74, 12.7, 6.07], [5.49, 12.59, 0.99], [4.47, 9.06, 2.96], [10.83, 8.54, 7.5], [3.98, 3.03, 1.34]], "Se": [[6.47, 10.72, 5.72], [1.88, 11.24, 0.87], [11.4, 3.24, 11.5], [8.49, 0.1, 3.68], [4.64, 0.75, 5.64], [2.84, 9.66, 10.57], [5.6, 3.3, 3.44], [7.35, 3.06, 6.86], [1.88, 1.54, 8.79], [6.7, 11.11, 9.71], [5.1, 5.95, 13.05], [3.74, 0.37, 11.75], [5.17, 2.8, 9.81], [12.58, 6.05, 12.43], [0.8, 12.65, 6.53], [12.05, 13.32, 9.93], [4.03, 4.43, 6.49], [4.57, 8.12, 7.32], [2.62, 1.29, 2.57], [8.35, 0.91, 10.42], [8.78, 8.41, 8.63], [1.01, 10.14, 4.0], [10.59, 4.58, 7.3], [7.19, 6.6, 4.8], [1.35, 4.46, 2.11], [2.15, 3.85, 11.82], [0.17, 0.97, 13.32], [3.64, 11.7, 8.08], [9.91, 10.26, 4.04], [12.62, 13.18, 3.39]], "Si": [[0.83, 8.98, 7.62], [11.84, 1.24, 1.73], [11.0, 10.43, 6.04], [3.12, 2.22, 10.56], [12.95, 6.38, 4.96], [11.65, 1.05, 11.93], [0.22, 3.01, 7.98], [4.5, 11.87, 5.97], [9.47, 2.89, 6.1], [3.95, 6.81, 3.62], [3.36, 6.54, 6.01], [2.1, 6.6, 2.18], [8.23, 7.91, 0.95], [3.1, 7.43, 11.17], [12.83, 0.92, 5.43], [3.4, 12.55, 2.2], [3.49, 9.52, 0.76], [9.71, 2.73, 9.92], [9.31, 6.07, 4.11], [8.8, 8.49, 12.03], [0.01, 10.57, 6.08], [3.0, 9.54, 8.26], [11.54, 1.9, 8.62], [12.55, 8.82, 9.3], [7.01, 5.9, 0.92], [6.0, 5.6, 3.09]]}}, "density": {"method": "The volume that VASP's r²SCAN+rVV10 gave after the learned potential's quench.", "known_error": "It was about 4% under the measured density in 32 chalcogenide glasses and films.", "g_per_cm3": 4.41}, "thermal_conductivity": {"method": "Calculated by the harmonic theory of Allen and Feldman, in r²SCAN+rVV10 without spin, by our plane-wave PAW DFT code. That relaxed the cell's atoms again at its volume, to 0.003 eV/Å, and found its force constants by perturbation theory, at 300 eV and Γ. They were interpolated to 4×4×4 wavevectors. The long-ranged forces of the Born charges are left out in this cell, and the levels there are smeared by 0.05 eV. A mode's diffusivity sums its couplings to the others by the heat flux, and we gave that sum's delta function a Gaussian's standard deviation of 0.57 meV, which is four spacings of the lower half of the modes. The modes have Bose–Einstein statistics, and the structure is frozen at every temperature. Anharmonicity, the long free paths of sound waves, any electrons' heat and a film's interfaces are left out.", "known_error": "It usually reads low, and it failed its check on changes. For about 35 chalcogenide glasses and films at room temperature, it gave a median of about 0.75 of the measured value, and 0.6 to 1.15 for eight in ten. Most bulk selenides read about 0.7, as did Ge₂Sb₂Te₅, the best-measured film, while one laboratory's films and two Te-rich glasses mostly read high. It followed the changes among bulk Ge–Ga–Se glasses, but among like tellurides it did worse than assuming none. Other temperatures are unchecked, and many such glasses soften or crystallise below 600 K.", "at_300_k_w_per_m_k": 0.263, "along_x_y_and_z_at_300_k_w_per_m_k": [0.256, 0.272, 0.26], "by_temperature_w_per_m_k": {"100 K": 0.221, "150 K": 0.244, "200 K": 0.254, "250 K": 0.26, "300 K": 0.263, "400 K": 0.266, "500 K": 0.268, "600 K": 0.268}, "notes_on_the_results": {"cautions": ["Its response to a field was very uneven, or off by over 10% by the program's estimate, so it was run again without the field."]}}, "run_times": ["r²SCAN+rVV10 relaxation, perturbation theory with a field and Allen–Feldman sums in our DFT code (100 atoms): 649 s on 16 vCPUs (AMD EPYC).", "r²SCAN+rVV10 relaxation, perturbation theory and Allen–Feldman sums in our DFT code (100 atoms): 556 s on 16 vCPUs (AMD EPYC)."]}